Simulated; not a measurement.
{"formula": "NiRh2Zn8", "space_group": "Immm", "property": "electric field gradients and quadrupole couplings", "method": {"name": "r²SCAN", "program": "our DFT code", "known_error": "In our tests on 74 crystals, 83 quadrupole couplings of various elements lay typically 10% from the measured ones, and within 25% four times in five, though small ones can be far off."}, "notes": ["The gradients are for atoms at rest. Vzz is the tensor's principal value of largest size. A coupling is the size of eQVzz/h, for the isotope's tabulated quadrupole moment Q (Stone, IAEA, INDC(NDS)-0833, 2021). A site's number counts its element's sites in the structure's order.", "The gradient at Ni is less sure than the known error says. In our repeats of gradients over 0.3 × 10²¹ V/m² that passed our other checks, our DFT code's and VASP's sizes differed by over a quarter at 17 of 48 sites of Ni and 12 of 44 of Ir, against 4% of all others."], "caution": "Some of these results are doubtful; see the notes after them.", "values": {"sites": {"Ni": {"Vzz_1e21_V_per_m2": 0.37, "asymmetry": 0.85, "isotope": "61Ni", "quadrupole_coupling_size_MHz": 1.44, "highest_NQR_line_MHz": 0.803}, "Rh": {"Vzz_1e21_V_per_m2": 5.03, "asymmetry": 0.63}, "Zn1": {"Vzz_1e21_V_per_m2": -4.02, "asymmetry": 0.61, "Vzz_axis": "along c", "isotope": "67Zn", "quadrupole_coupling_size_MHz": 11.9, "highest_NQR_line_MHz": 3.35}, "Zn2": {"Vzz_1e21_V_per_m2": 5.46, "asymmetry": 0.6, "Vzz_axis": "along b", "isotope": "67Zn", "quadrupole_coupling_size_MHz": 16.1, "highest_NQR_line_MHz": 4.55}, "Zn3": {"Vzz_1e21_V_per_m2": 3.67, "asymmetry": 0.66, "Vzz_axis": "at 76° to its shortest bond (to Ni)", "isotope": "67Zn", "quadrupole_coupling_size_MHz": 10.8, "highest_NQR_line_MHz": 3.03}}}, "structure": {"cell": {"a": 4.071, "b": 6.595, "c": 11.171}, "sites": [["Ni", "2a", 0, 0, 0], ["Rh", "4i", 0, 0, 0.2912], ["Zn", "4h", 0, 0.1906, 0.5], ["Zn", "4j", 0.5, 0, 0.1428], ["Zn", "8l", 0, 0.2919, 0.1421]], "relaxed_in": "r²SCAN", "starting_structure": "a calculated one from the Alexandria database"}, "ground_state": {"method": "r²SCAN", "program": "our DFT code", "energy_above_hull_meV_per_atom": 79, "magnetic_order": "none"}, "repeats": [{"of": "a calculation of field gradients", "report": ["Electric field gradients at Zn, by VASP in r²SCAN, for the crystal at rest. Vzz is the tensor's principal value of largest size, in 10²¹ V/m², and η its asymmetry. C_Q is the size of eQVzz/h, for ⁶⁷Zn, which has spin 5/2 and Q = +122 mb. Every atom is held where it was in our DFT code's calculation of the field gradients.", "Zn1: Vzz = −3.86 along c and η = 0.60, so ⁶⁷Zn has C_Q = 11.4 MHz and its highest NQR line at 3.22 MHz.", "Zn2: Vzz = +5.06 along b and η = 0.60, so ⁶⁷Zn has C_Q = 14.9 MHz and its highest NQR line at 4.22 MHz.", "Zn3: Vzz = +3.45 at 76° to its shortest bond (to Ni) and η = 0.64, so ⁶⁷Zn has C_Q = 10.2 MHz and its highest NQR line at 2.86 MHz.", "Of these sites Zn2 counts, since its gradient is the largest.", "Vzz at other sites: Ni +0.53, Rh +5.73.", "In our tests in r²SCAN, gradients of over 10²¹ V/m² differed between the two codes by 2.5% in the median, and by 14% or more at one site in ten.", "The number of sites follows from the structure, which the repeat holds, so it isn't checked."]}], "notes_on_the_results": {"notes": ["At Ni and Rh, a coarser mesh of k-points may change the gradient by up to a quarter, or by 0.04 × 10²¹ V/m² where it is small.", "Where the asymmetry is near 1, Vzz's sign and axis say little."]}, "run_times": {"this_property": ["Our DFT code, r²SCAN single point with electric field gradients (11 atoms, 1,296 k-points): 19 s on 16 vCPUs (AMD EPYC).", "Our DFT code, r²SCAN single point with electric field gradients (11 atoms, 648 k-points): 52 s on 4 vCPUs (Intel Xeon).", "Together these used 8.5 vCPU-minutes."]}}